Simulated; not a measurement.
{"formula": "K4Na2Si6O15", "space_group": "C2/c", "property": "point defect", "of": {"defect": "Na vacancy"}, "method": {"name": "HSE06 supercell at one k-point, with the atoms held where r²SCAN left them after a search in PBEsol, and corrected for its size", "program": "VASP 6.6.1, with our DFT code for the band gap and the permittivities, and pydefect 0.10.1 for the correction"}, "notes": ["Charges from +1 to −1 were calculated, in a supercell of 108 atoms whose images lie 10.5 Å apart. There, at one mean-value k-point, away from Γ, VASP relaxed eight defect structures with PBEsol, and then, with r²SCAN, the best at each charge that the defect held. A relaxation stops, often at its first step in the second functional, once it is predicted to gain under 4 meV more in the first or 8 meV in the second, and that gain is counted. One that runs out of steps may have up to 50 meV left. The size correction (after Kumagai and Oba) uses a static permittivity of 5.1 to 6.9 by axis.", "The remaining notes are on the crystal's structure and ground state.", "The gap in r²SCAN is typically 20 to 30% too narrow, by our tests."], "caution": "Some of these results are doubtful; see the notes after them.", "structure": {"cell": {"a": 19.759, "b": 7.329, "c": 12.685, "beta": 117.91}, "sites": [["K", "8f", 0.0634, 0.1257, 0.1686], ["K", "8f", 0.2479, 0.3167, 0.1634], ["Na", "8f", 0.0813, 0.4121, 0.5904], ["Si", "8f", 0.0665, 0.2463, 0.887], ["Si", "8f", 0.1507, 0.1076, 0.5007], ["Si", "8f", 0.1746, 0.4531, 0.3856], ["O", "4e", 0, 0.7249, 0.25], ["O", "8f", 0.0422, 0.3157, 0.9815], ["O", "8f", 0.0867, 0.0254, 0.8961], ["O", "8f", 0.1321, 0.3089, 0.435], ["O", "8f", 0.1441, 0.1144, 0.6194], ["O", "8f", 0.1457, 0.3434, 0.9021], ["O", "8f", 0.1596, 0.4164, 0.2545], ["O", "8f", 0.234, 0.04, 0.5144]], "relaxed_in": "r²SCAN", "starting_structure": "a measured one from the Crystallography Open Database"}, "values": {"stable_charges": null, "transition_levels": null}, "ground_state": {"method": "r²SCAN", "program": "our DFT code", "energy_above_hull_meV_per_atom": 4, "magnetic_order": "none"}, "notes_on_the_results": {"notes": ["VASP then ran HSE06 on three of the defect's structures and on the perfect cell, with the atoms held. Those are the states that were stable in r²SCAN or might become so, and the hybrid hasn't tested any other charge. The valence-band top is the perfect cell's highest level, moved by r²SCAN's step from its k-point to the true top, and the gap of 6.0 eV is HSE06's by our DFT code.", "Its levels in HSE06 aren't settled, since not every run finished soundly.", "Counting from the valence-band top, the study from r²SCAN's energies, in the same gap, has (0/−1) at 1.23 eV.", "These further numbers aren't settled. HSE06 has only a state at a charge of −1, and so no level."], "on_the_method": {"known_error": "This sort of defect wasn't checked systematically, but donors' levels deeper than 0.1 eV were 0.3 eV from measured ones on average, and anion vacancies' 0.5 eV."}}, "run_times": {"this_property": ["Our DFT code, r²SCAN single point (54 atoms, 16 k-points): 23 s on 4 vCPUs (AMD EPYC).", "Our DFT code, HSE06 single point with band energies (54 atoms, 12 k-points, bands at 2 k-points): 6.3 min on 32 vCPUs (Intel Xeon).", "Our DFT code, r²SCAN single point with band energies (54 atoms, 30 k-points, bands at 4 k-points): 27 s on 4 vCPUs (Intel Xeon 6975P-C).", "Our DFT code, r²SCAN DFPT Γ-point phonons, permittivity and Born charges with their ground state (54 atoms, 16 k-points, further k-points of its own for the field's response): 2.1 min on 16 vCPUs (AMD EPYC).", "pydefect, finite-size charge corrections, 17 runs: 2 to 4 s each on 4 vCPUs (AMD EPYC), summing to 45 s.", "Its runs, timed or not, include those on the perfect crystal, and the semilocal search for the defect's structures."]}}